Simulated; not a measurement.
{"formula": "Y8Ge5Se", "space_group": "I-4", "property": "magnetic moments under pressure", "method": {"name": "r²SCAN, from cells of slightly less and more volume with the shape and atoms relaxed, at 0 K", "program": "dft", "known_error": "In our tests of r²SCAN on three strongly magnetic metals, the net moment's fall with pressure was within 12% of the measured one in two of them, but three times too small in YFe₂, and in 29 crystals whose d ln m/d ln V was 1 or more, another meta-GGA found no magnetic order in half, and typically differed by a factor of two in the rest."}, "caution": "The crystal's structure or ground state is in some doubt; see the notes after the results.", "structure": {"cell": {"a": 8.809, "c": 8.838}, "sites": [["Y", "8g", 0.0665, 0.1811, 0.3084], ["Y", "8g", 0.0689, 0.3129, 0.9356], ["Ge", "2a", 0, 0, 0], ["Ge", "8g", 0.1274, 0.2501, 0.6223], ["Se", "2c", 0, 0.5, 0.25]], "relaxed_in": "r²SCAN", "starting_structure": "a calculated one from the Alexandria database"}, "values": {"log_moment_slope_with_log_volume": 0.43, "hydrostatic_bulk_modulus_GPa": 70.6}, "ground_state": {"method": "r²SCAN", "program": "dft", "energy_above_hull_meV_per_atom": 57, "magnetic_order": "ferromagnetic"}, "notes_on_the_results": {"notes": ["With 2% less and more volume (steps of 0.02 in ln V), and the shape and atoms relaxed, in the same magnetic order, the pressure changes by +1.47 and −1.35 GPa, which is a bulk modulus of 70.6 GPa. Each 1% of volume changes a by 0.32% and c by 0.35%.", "The integral of the spin density's size, which is 0.17 μB per atom, changes by −0.86% when squeezed and by +0.85% when stretched, so d ln m/d ln V is 0.43. The net moment changes by −0.008 and +0.009 μB per formula unit.", "The remaining notes are on the crystal's structure and ground state.", "DFT often gives a metal weak moments that the real one lacks, so this one's may not be real."]}, "run_times": {"this_property": ["r²SCAN relaxation in a fixed cell, 7 runs (14 atoms, 256 k-points, spin-polarised): from 40 s (3 steps) to 2.4 min (4 steps) on 16 vCPUs, summing to 9.4 min."]}}